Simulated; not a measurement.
{"formula": "Nb2W2Mo3", "space_group": "C2/m", "property": "electric field gradients and quadrupole couplings", "method": {"name": "r²SCAN", "program": "our DFT code", "known_error": "In our tests on 74 crystals, 83 quadrupole couplings of various elements lay typically 10% from the measured ones, and within 25% four times in five, though small ones can be far off."}, "notes": ["The gradients are for atoms at rest. Vzz is the tensor's principal value of largest size. A coupling is the size of eQVzz/h, for the isotope's tabulated quadrupole moment Q (Stone, IAEA, INDC(NDS)-0833, 2021). A site's number counts its element's sites in the structure's order.", "Spin–orbit coupling is left out, which can move the gradients at and beside W. In our tests it moved some heavy elements' by next to nothing, and Bi's in Bi₂Se₃ by over half.", "We haven't compared a gradient at W with measurement, so the known error doesn't cover it."], "caution": "Some of these results are doubtful; see the notes after them.", "values": {"sites": {"Nb": {"Vzz_1e21_V_per_m2": 2.23, "asymmetry": 0.53, "Vzz_axis": "at 88° to its shortest bond (to Mo)", "isotope": "93Nb", "quadrupole_coupling_size_MHz": 17.3, "highest_NQR_line_MHz": 2.81}, "W": {"Vzz_1e21_V_per_m2": -2.61, "asymmetry": 0.28}, "Mo1": {"Vzz_1e21_V_per_m2": 3.83, "asymmetry": 0.72, "isotope": "95Mo", "quadrupole_coupling_size_MHz": 2.04, "highest_NQR_line_MHz": 0.565}, "Mo2": {"Vzz_1e21_V_per_m2": -1.44, "asymmetry": 0.51, "isotope": "95Mo", "quadrupole_coupling_size_MHz": 0.764, "highest_NQR_line_MHz": 0.219}}}, "structure": {"cell": {"a": 10.12, "b": 3.189, "c": 7.138, "beta": 98.13}, "sites": [["Nb", "4i", 0.289, 0, 0.8543], ["W", "4i", 0.4298, 0, 0.2892], ["Mo", "2a", 0, 0, 0], ["Mo", "4i", 0.1416, 0, 0.4317]], "relaxed_in": "r²SCAN", "starting_structure": "a calculated one from the Alexandria database"}, "ground_state": {"method": "r²SCAN", "program": "our DFT code", "energy_above_hull_meV_per_atom": 31, "magnetic_order": "none"}, "repeats": [{"of": "a calculation of field gradients", "report": ["Electric field gradients at Nb, by VASP in r²SCAN, for the crystal at rest. Vzz is the tensor's principal value of largest size, in 10²¹ V/m², and η its asymmetry. C_Q is the size of eQVzz/h, for ⁹³Nb, which has spin 9/2 and Q = −320 mb. Every atom is held where it was in our DFT code's calculation of the field gradients.", "Nb: Vzz = +2.33 at 89° to its shortest bond (to Mo) and η = 0.57, so ⁹³Nb has C_Q = 18.0 MHz and its highest NQR line at 2.92 MHz. A coarser mesh of k-points changes it by 5%.", "Vzz at other sites: W −3.20, Mo1 +4.06, Mo2 −1.49.", "Spin–orbit coupling is left out, which can move the gradients at and beside W.", "In our tests in r²SCAN, gradients of over 10²¹ V/m² differed between the two codes by 2.5% in the median, and by 14% or more at one site in ten.", "The number of sites follows from the structure, which the repeat holds, so it isn't checked."]}], "notes_on_the_results": {"notes": ["At Nb, a coarser mesh of k-points changes the gradient by 5%.", "By Löwdin's projections, Nb's d orbitals hold 4.33 electrons, and dxy + dx²−y² − (dxz + dyz)/2 − dz² is 0.00, with z along the axis of Vzz. These counts move charge from anions to cations, so they compare only between sites with like neighbours, and to about 0.03 electron. A positive imbalance makes Vzz more positive, but uneven p orbitals, which aren't counted, often outweigh it.", "At W, Mo1 and Mo2, a coarser mesh of k-points may change the gradient by up to a quarter, or by 0.04 × 10²¹ V/m² where it is small."]}, "run_times": {"this_property": ["Our DFT code, r²SCAN single point with electric field gradients, 2 runs (7 atoms): 9 s (1,800 k-points) and 17 s (3,888 k-points) on 16 vCPUs (AMD EPYC).", "Our DFT code, r²SCAN single point (7 atoms, 864 k-points): 13 s on 16 vCPUs (AMD EPYC).", "Together these used 10 vCPU-minutes."]}}